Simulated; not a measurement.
{"formula": "V5S6", "space_group": "P-31c", "property": "lattice thermal conductivity", "of": {"temperature_K": 600}, "method": {"name": "the phonons' Boltzmann equation with three-phonon, four-phonon and isotope scattering but none by electrons or spins, and wave-like tunnelling between branches, on forces from r²SCAN", "program": "The DFT code, phono3py 4.13 and FourPhonon 1.3, with our own scripts for the force constants", "known_error": "In our test on six metals, against the lattice's part in published calculations that have the electrons' scattering, three came within 15% and three were about 2 to 4 times too high, and four carbides and nitrides that we checked for their high values were 4 to 9 times too high."}, "notes": ["The conductivity is a mean over directions, for the perfect lattice as it is at 0 K, whether or not that survives to this temperature.", "The force constants were fitted to the forces in 64 randomly displaced supercells, without the long-range forces of Born charges, which need a gap.", "In r²SCAN the crystal has no gap, or one of under 0.1 eV. Heat that electrons carry, which is most of a good metal's, is left out, and so is their scattering of phonons. In our test, InAs, InSb and black phosphorus, whose calculated gaps are under 0.1 eV, came within 13% of their measured conductivities. Cu, TiC and θ-TaN came within 15% of the lattice's part in published calculations that have that scattering, but W was 4 times as high. Al was about 2 to 3.5 times as high as published even without it. TiN, HfN, TaC and NbC, which were checked for their high values, were 4 to 9 times as high as published lattice parts.", "The strongest bonds set the cubic forces' share, which says little of a loosely held atom.", "The carriers' medians are weighted by the heat that each mode carries, and that of the free path needn't be the product of the other two. These medians follow whichever modes still carry the heat, so more scattering can raise them.", "Branches are counted from the lowest at each wavevector.", "The phonons' mesh has 245 wavevectors, and a listed mode's share of the heat is that of all its equivalent wavevectors together. The modes nearest Γ also stand for the longer waves that the mesh misses, so their shares, and those of the lowest frequencies, depend on the mesh.", "Tunnelling between branches is in the conductivity, and is left out of the shares of the heat and of the medians.", "The grains' walls are taken to scatter every phonon. The values by axis within one grain have the bulk crystal's tunnelling.", "This cell is nearly made up of copies of a smaller one, whose branches it folds together, so tunnelling's share isn't settled. In our test, on structures that a learned potential relaxed and with its forces, practically pure MgO, Si and AlN in cells of 16 to 64 atoms got 11 to 25% less conductivity than in their own cells, and up to 22% of it counted as tunnelling, against under 1%.", "An element's sites are numbered in the order in which the structure lists them.", "The heat capacity and the diffusivity too are the vibrations' alone.", "The supercells' electrons are smeared by 0.2 eV, which weakens any anomaly that comes from the Fermi surface.", "Wavevectors q are in the reciprocal axes of the conventional cell.", "The remaining notes are on the crystal's structure and ground state.", "A non-collinear magnetic order, of which none was calculated, may be lower.", "Without a U, r²SCAN can turn an insulating sulfide or selenide with moments into a metal, as r²SCAN did GaV₄S₈ in our tests, though most such metals had no gap in HSE06 either.", "r²SCAN can give a metal moments that are too large, or that the real one lacks, and can choose the wrong order.", "r²SCAN's large moments on V made several metals' volumes over 5% too large in our tests."], "caution": "Some of these results are doubtful; see the notes after them.", "values": {"conductivity_W_per_m_K": 4.8, "conductivity_by_axis_W_per_m_K": {"a": 4.3, "b": 4.3, "c": 5.8}, "isotopically_pure_conductivity_W_per_m_K": 4.8, "conductivity_in_100_nm_grains_W_per_m_K": 3.5, "conductivity_by_axis_within_one_100_nm_grain_W_per_m_K": {"a": 3.1, "b": 3.1, "c": 4.3}, "frequency_below_which_heat_is_carried_in_100_nm_grains_cm-1": {"50%": 88, "90%": 176}, "percent_of_heat_by_the_lowest_three_branches_in_100_nm_grains": 63, "lattice_thermal_diffusivity_mm2_per_s": 1.9, "isochoric_heat_capacity_MJ_per_m3_K": 2.45, "heat_carriers": {"median_free_path_nm": 24, "median_speed_km_per_s": 3.6, "median_lifetime_ps": 6.0, "percent_of_heat_capacity_that_carries_half_the_heat": 1.0}, "frequency_below_which_heat_is_carried_cm-1": {"50%": 75, "90%": 153}, "percent_of_heat_by_frequency_cm-1": {"0 to 40": 6, "40 to 60": 30, "60 to 80": 18, "80 to 100": 17, "100 to 120": 14, "120 to 140": 4, "140 to 160": 4, "160 to 180": 2, "180 to 200": 2, "over 200": 4}, "percent_of_heat_by_branch": {"1": 27, "2": 14, "3": 31, "4": 6, "5": 6, "6": 2, "7 to 66": 15}, "modes_that_carry_the_most_heat": [{"branch": 3, "at": "q = (1/7, 0, 0)", "equivalent_wavevectors": 6, "frequency_cm-1": 54, "speed_km_per_s": 5.7, "lifetime_ps": 19, "percent_of_heat": 8.4}, {"branch": 3, "at": "q = (0, 0, 1/5)", "equivalent_wavevectors": 2, "frequency_cm-1": 40, "speed_km_per_s": 6.9, "lifetime_ps": 54, "percent_of_heat": 6.7}, {"branch": 1, "at": "q = (1/7, 0, 1/5)", "equivalent_wavevectors": 12, "frequency_cm-1": 40, "speed_km_per_s": 3.7, "lifetime_ps": 17, "percent_of_heat": 5.1}, {"branch": 3, "at": "q = (1/7, 0, 1/5)", "equivalent_wavevectors": 12, "frequency_cm-1": 73, "speed_km_per_s": 6.5, "lifetime_ps": 5.0, "percent_of_heat": 4.5}, {"branch": 1, "at": "q = (1/7, 0, 0)", "equivalent_wavevectors": 6, "frequency_cm-1": 33, "speed_km_per_s": 3.5, "lifetime_ps": 26, "percent_of_heat": 4.4}, {"branch": 1, "at": "q = (1/7, 0, 2/5)", "equivalent_wavevectors": 12, "frequency_cm-1": 54, "speed_km_per_s": 3.6, "lifetime_ps": 14, "percent_of_heat": 3.0}, {"branch": 2, "at": "q = (1/7, 0, 1/5)", "equivalent_wavevectors": 12, "frequency_cm-1": 42, "speed_km_per_s": 4.0, "lifetime_ps": 8.4, "percent_of_heat": 2.9}, {"branch": 5, "at": "q = (1/7, 0, 2/5)", "equivalent_wavevectors": 12, "frequency_cm-1": 101, "speed_km_per_s": 6.0, "lifetime_ps": 4.0, "percent_of_heat": 2.3}], "heat_capacity_weighted_anharmonic_linewidth_percent_of_frequency": 1.9, "cubic_forces_at_classical_thermal_displacements_percent_of_harmonic": 24, "four_phonon_percent_of_heat_carrying_phonons_scattering": 6, "tunnelling_percent_of_conductivity": null}, "structure": {"cell": {"a": 5.998, "c": 11.537}, "sites": [["V", "2a", 0, 0, 0.25], ["V", "2b", 0, 0, 0], ["V", "2c", "1/3", "2/3", 0.25], ["V", "4f", "1/3", "2/3", 0.5058], ["S", "12i", 0.0041, 0.336, 0.124]], "relaxed_in": "r²SCAN", "starting_structure": "a guess, made by putting other elements into another crystal's structure, and relaxing or resizing it with learned potentials"}, "ground_state": {"method": "r²SCAN", "program": "dft", "energy_above_hull_meV_per_atom": 0, "magnetic_order": "ferrimagnetic", "kind_of_order_is_decided_in_this_method": false}, "notes_on_the_results": {"notes": ["The forces are those of the ferrimagnetic state that was calculated, at 0 K. Its spins then have less symmetry than the crystal, so the fit averages the force constants over their domains, and misses the harmonic forces by 4.5%. Heat that the spins carry is left out, and so is their scattering of phonons. That scattering would lower the lattice's part, above all where the spins are disordered.", "The conductivity would be 6% higher without four-phonon scattering, and unchanged in the relaxation-time approximation.", "Our own correction for the longest sound waves, which phono3py's mesh samples poorly, gives 13% of the conductivity.", "Tunnelling isn't calculated again for the mean values without four-phonon scattering, with one isotope of each element and in grains, but is held at 0.45 W/(m K).", "By the fitted force constants, the lowest optical mode at Γ is 105 cm⁻¹, moving the atoms mostly perpendicular to c, with 56% of its kinetic energy on V (28% on V2 and 25% on V4) and 44% on S; and the lowest mode of the waves that double the cell, at A, is 66 cm⁻¹, moving the atoms mostly perpendicular to c, with 57% of its kinetic energy on V (24% on V4 and 14% on V2) and 43% on S.", "A separate calculation of its harmonic spectrum, by frozen waves, found no imaginary mode at its own wavevectors.", "The remaining notes are on the crystal's structure and ground state.", "The magnetic order is undecided, since the lowest states are too close to rank with confidence.", "In its magnetic order, a distortion shifts atoms by up to 0.01 Å, which is averaged out in the structure that is given."]}, "run_times": {"this_property": ["Drawing of randomly displaced supercells: 2 s on 4 vCPUs (AMD EPYC).", "r²SCAN single point, 68 runs (spin-polarised): from 62 s (66 atoms, 16 k-points) to 6.8 min (110 atoms, 36 k-points) on 16 vCPUs (AMD EPYC), summing to 2.7 h.", "phono3py and FourPhonon, phonon Boltzmann transport with three-phonon scattering and randomly sampled four-phonon processes, after a fit of force constants to given forces (22 atoms, 245 three-phonon q-points): 3.2 min on 16 vCPUs (Intel Xeon).", "Together these used 44 vCPU-hours."]}}